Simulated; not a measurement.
{"material": "amorphous Sb₂₈Se₇₂", "family": "infrared chalcogenide glasses", "design": {"base": "Se", "second": "Sb", "second_percent": 28, "third": null, "third_percent": 0, "fourth": null, "fourth_percent": 0}, "nominal_atomic_percent": {"Sb": 28.0, "Se": 72.0}, "method": "One cell of this glass. A learned potential (a NEP) made a melt of about 100 atoms at 1400 K. The DFT code then cooled it on r²SCAN+rVV10's own forces, from 1200 to 300 K at 14 K/ps under 0.3 GPa, at Γ, with large-core PAW datasets, a cutoff of 300 eV, a smearing of 0.15 eV, steps of 10 fs and a loose convergence of the electrons. It then relaxed the atoms and the volume at 0 K, with its usual datasets. One cell's values scatter about the glass's. The load was chosen to bring six trial glasses near their measured densities when a learned potential cooled them. So fast a quench leaves more disorder than a real glass has, and the composition may really crystallise or unmix. The DFT code calculated the cells in r²SCAN+rVV10 at Γ, without spin. A cell counts as relaxed if no force is over 0.15 eV/Å. A learned potential proposes how the ions follow a strain or a field, and directions in which it slides are pinned. That can leave one cell's modulus a fifth too high. The moduli are Voigt's averages, an upper bound. Neighbours are counted within 0.4 Å of the sum of their covalent radii but not across four-membered rings, and their means are over the atoms. The mean bond length averages each kind of bond's median. The formation energy is from the elements' crystals, in the same build and at the same cutoff but on their own k-meshes, with no correction. The electrons' responses are plain r²SCAN's. ε∞ and the Born charges are by perturbation theory, on a shifted 2×2×2 mesh. The spectrum is the DFT code's, of independent electrons on a 2×2×2 mesh, with the empty bands raised by HSE06's shift. Tauc's line is fitted where α is 100,000 to 400,000 per cm. The index is at 1550 nm, from that spectrum alone. The index leaves out the defects' absorption, below the Tauc gap or under 0.25 eV in r²SCAN. From that cut up to the foot of the range of Tauc's fit, or to 0.2 eV above the cut if that is higher, ε₂ is capped by a curve of Tauc's form, (1 − cut/E)², which is scaled to meet the spectrum there, so that ε₂ falls to zero with no step. That shape is a choice. The cut, and the share of ε₂ that the cap keeps, are the whole glass's. A nearly gapless cell's index can be a fifth from the others'. In plain r²SCAN this cell's gap is 1.23 eV at Γ, but 1.17 eV on the spectrum's mesh, so a gap at Γ overstates its band gap.", "check_against_measurements": "None of these values has been checked against measurements.", "atoms_in_the_cell": {"Sb": 28, "Se": 72}, "density_g_per_cm3": 4.856, "youngs_modulus_gpa": null, "mean_coordination": 2.28, "mean_bond_length_angstrom": 2.551, "formation_energy_ev_per_atom": -0.1, "static_dielectric_constant": 15.749, "refractive_index": 2.971, "tauc_gap_ev": null, "bulk_modulus_gpa": null, "shear_modulus_gpa": null, "electronic_dielectric_constant": 8.968, "hse06_gap_between_levels_at_gamma_ev": 1.732, "failures": [], "structure_relaxed_by_dft": {"cubic_cell_side_angstrom": 14.597, "positions_angstrom": {"Sb": [[13.651, 5.172, 0.936], [8.498, 1.465, 4.286], [14.292, 1.433, 5.006], [2.202, 5.352, 7.828], [8.452, 8.507, 12.31], [9.183, 11.931, 5.552], [1.733, 10.001, 9.153], [11.984, 9.637, 0.151], [13.159, 8.061, 11.38], [6.444, 3.034, 1.034], [3.182, 5.494, 1.742], [4.499, 7.823, 6.036], [3.289, 13.587, 4.314], [5.622, 11.003, 8.129], [3.104, 5.521, 11.27], [1.714, 0.373, 1.427], [10.64, 4.943, 11.824], [7.277, 7.592, 9.117], [6.4, 0.651, 12.366], [12.514, 11.07, 3.948], [7.419, 5.66, 3.363], [6.798, 3.996, 8.888], [8.711, 13.644, 9.938], [10.377, 8.783, 7.02], [11.98, 5.717, 7.933], [2.963, 1.809, 9.284], [6.931, 11.331, 14.522], [2.587, 14.41, 12.607]], "Se": [[10.987, 0.392, 7.292], [11.751, 2.036, 5.824], [5.106, 11.177, 1.838], [12.828, 3.375, 2.792], [6.829, 0.874, 9.79], [14.116, 11.108, 9.884], [7.542, 8.834, 0.14], [13.595, 1.168, 12.168], [9.888, 7.784, 9.374], [5.758, 13.165, 6.703], [2.504, 6.303, 5.439], [13.155, 11.526, 1.472], [13.916, 2.689, 8.184], [7.372, 5.91, 7.139], [14.085, 4.604, 6.744], [8.005, 13.949, 6.878], [7.32, 5.555, 10.905], [0.388, 13.332, 9.736], [5.49, 4.034, 4.101], [0.627, 4.041, 13.797], [1.153, 9.573, 6.637], [2.38, 9.914, 12.589], [11.888, 10.965, 12.534], [7.136, 11.531, 10.152], [2.839, 1.445, 3.536], [0.8, 3.101, 9.991], [11.092, 13.235, 4.221], [1.97, 11.15, 14.545], [0.835, 6.337, 2.422], [11.303, 7.561, 2.581], [12.372, 6.301, 4.238], [14.27, 13.596, 5.901], [2.487, 3.326, 0.452], [10.979, 3.862, 14.148], [10.584, 5.603, 5.613], [8.605, 13.896, 12.572], [7.272, 9.57, 6.753], [0.924, 7.735, 10.173], [6.64, 2.704, 5.656], [3.395, 3.127, 7.128], [10.444, 1.763, 9.209], [4.762, 6.635, 12.897], [6.189, 10.125, 3.614], [3.229, 10.144, 5.676], [10.378, 9.545, 3.507], [8.757, 3.276, 2.385], [12.155, 0.338, 13.8], [4.045, 14.327, 0.135], [3.853, 12.869, 10.913], [10.886, 11.305, 7.397], [14.079, 8.32, 13.826], [1.928, 13.684, 6.573], [6.62, 5.646, 0.902], [4.231, 6.554, 9.138], [5.368, 7.85, 3.529], [9.605, 10.858, 11.987], [3.027, 7.208, 14.418], [8.364, 14.275, 1.293], [4.274, 3.1, 11.123], [4.443, 10.805, 11.916], [13.167, 5.436, 11.205], [0.689, 12.882, 13.614], [10.43, 7.147, 13.232], [8.908, 12.009, 1.47], [13.119, 0.06, 10.108], [7.357, 2.949, 13.202], [10.228, 1.673, 13.456], [12.869, 8.124, 7.542], [6.733, 0.093, 2.974], [9.335, 3.56, 8.169], [1.436, 12.716, 2.768], [13.403, 1.063, 2.565]]}}, "notes_on_the_results": {"why_null": "Values of tauc_gap_ev that aren't known to be sound are left out. Values of youngs_modulus_gpa, bulk_modulus_gpa and shear_modulus_gpa that aren't known to be sound are left out."}, "run_times": ["melt and quench on a learned NEP in LAMMPS, and an anneal on PET-MAD-S 1.6, of which only 4 hot melts are used here, 6 runs (100 atoms): 668 to 1,206 s each on 4 vCPUs (AMD EPYC, Intel Xeon).", "r²SCAN+rVV10 dynamics in the DFT code, for one of a quench's four stages, 16 runs (100 atoms): 181 to 287 s each on one H100.", "r²SCAN+rVV10 relaxation, 4 runs (100 atoms): 146 to 350 s each on 8 vCPUs (AMD EPYC).", "r²SCAN optical spectrum and HSE06 levels in the DFT code, 4 runs (100 atoms): 142 to 387 s each on 16 vCPUs (AMD EPYC, Intel Xeon).", "r²SCAN+rVV10 elastic constants in the DFT code, with the ions' moves proposed by the learned potential PET-MAD-S 1.6, 4 runs (100 atoms): 186 to 434 s each on 16 vCPUs (AMD EPYC).", "r²SCAN response to a field in the DFT code, 4 runs (100 atoms): 22 to 25 s each on one H100.", "r²SCAN+rVV10 force constants in the DFT code, along moves proposed by the learned potential PET-MAD-S 1.6, 4 runs (100 atoms): 151 to 171 s each on 16 vCPUs (AMD EPYC)."]}